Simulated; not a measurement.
{"formula": "SrAgAl", "space_group": "P2_1/c", "property": "plasma frequency and Fermi velocity", "method": {"name": "r²SCAN", "program": "The DFT code and BoltzTraP2 26.3.1", "known_error": "In our tests on 28 metals, its plasma frequencies missed the measured ones by 13% in the median and were mostly too high, most of all in the magnets Fe and FeSn, at 1.7 and 2.6 times the measured."}, "notes": ["BoltzTraP2 interpolated the bands from 1410 irreducible k-points. The sums over the Fermi surface are at 300 K, without spin–orbit coupling. The plasma frequency is Drude's, unscreened. All electrons are taken to have one mean free path λ, which isn't calculated. Correlations that make electrons heavier are left out."], "values": {"plasma_frequency_eV": 2.91, "rms_fermi_velocity_1e5_m_per_s": 4.39, "resistivity_times_mean_free_path_1e-16_ohm_m2": 28.8, "lowest_plasma_frequency_eV": 2.41, "highest_plasma_frequency_eV": 3.34, "resistivity_times_mean_free_path_along_best_axis_1e-16_ohm_m2": 23.9, "resistivity_times_mean_free_path_along_worst_axis_1e-16_ohm_m2": 39.3}, "structure": {"cell": {"a": 6.389, "b": 6.577, "c": 8.333, "beta": 117.75}, "sites": [["Sr", "4e", 0.2117, 0.1392, 0.3899], ["Ag", "4e", 0.382, 0.6025, 0.3062], ["Al", "4e", 0.2266, 0.624, 0.5515]], "relaxed_in": "r²SCAN", "starting_structure": "a calculated one from the Alexandria database"}, "ground_state": {"method": "r²SCAN", "program": "dft", "energy_above_hull_meV_per_atom": 19, "magnetic_order": "none"}, "notes_on_the_results": {"notes": ["The plasma frequency is 3.34 eV at 9° from [10−1], 2.91 along b and 2.41 at 8° from [101], with a root mean square of 2.91. On their own k-mesh, these sums have 0.43 states per eV and atom at the Fermi level.", "The resistivity times λ is 23.9 × 10⁻¹⁶ Ω m² at 9° from [10−1], 27.2 along b and 39.3 at 8° from [101], with a harmonic mean of 28.8."]}, "run_times": {"this_property": ["r²SCAN single point with band energies, 7 runs (12 atoms, 150 k-points): from 14 s (bands at 77 k-points) to 46 s (bands at 1,410 k-points) on 16 vCPUs (AMD EPYC), summing to 2.7 min.", "BoltzTraP2, band interpolation and Boltzmann transport, 4 runs (12 atoms): from 3 s (6 bands, 77 irreducible k-points) to 9 s (6 bands, 1,410 irreducible k-points) on 4 vCPUs (AMD EPYC), summing to 19 s.", "Together these used 44 vCPU-minutes."]}}